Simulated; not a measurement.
{"formula": "ScMn4Al8", "space_group": "I4/mmm", "property": "surface energy and work function", "of": {"face": "(1 0 1)", "terminations": ["half a plane of Al, with Al at 0.25 Å and Mn2Al2 at 0.96 Å beneath it as cut", "half a plane of Al, with ScMn2Al2 at 1.23 Å beneath it as cut"]}, "method": {"name": "r²SCAN on a slab", "program": "dft", "known_error": "In our r²SCAN tests on four faces of Fe and Ni, work functions were 0.25 to 1.0 eV too low, and Fe's mean surface energy matched measurement; other magnets' are untested."}, "notes": ["The slab was started in the crystal's magnetic order, and no other was tried at the face.", "The surface stress is rough: in our test on one face of a metal, it went from 0.8 to 1.9 N/m with the mesh and the thickness.", "The moments are sizes, for each element's outermost atoms, however deep those lie. Each is within a sphere whose radius is about 0.4 of its atom's shortest bond, so a change in that bond at the face changes the value by that alone.", "The cut leaves half of one plane on each side, and a face that ends in a whole plane can have very different values.", "The cut breaks 22.5 Al–Al (2.72 to 3.23 Å), 18.0 Mn–Al (2.55 to 2.65 Å), 11.2 Sc–Al (2.97 to 3.17 Å), 4.5 Mn–Mn (2.52 Å) and 4.5 Sc–Mn (3.35 Å) bonds per nm², for the two new faces together.", "The slab's two sides differ, so its energy and stress are their means, and any pair of numbers is in the order of the terminations.", "The slab is bare and stoichiometric. A learned potential (PET-OMat) chose its cut and starting positions, from which r²SCAN relaxed it, with its middle held. A reconstruction may have been missed, and no other thickness was tried.", "The remaining notes are on the crystal's structure and ground state.", "r²SCAN can give a metal moments that are too large, or that the real one lacks, and can choose the wrong order."], "caution": "The crystal's structure or ground state is in some doubt; see the notes after the results.", "values": {"mean_surface_energy_J_per_m2": 1.68, "work_function_eV": [4.29, 4.11], "mean_tensile_surface_stress_averaged_over_directions_N_per_m": 0.2, "outer_atoms_move_out_from_slab_middle_A": [{"Al": -0.09}, {"Al": 0.0}], "moment_within_spheres_of_topmost_atoms_μB": [{"Mn": {"least": 3.05, "greatest": 3.5}}, {"Mn": {"least": 3.55, "greatest": 3.95}}], "their_moment_within_spheres_in_the_crystal_μB": [{"Mn": 2.6}, {"Mn": 2.6}]}, "structure": {"cell": {"a": 8.785, "c": 5.046}, "sites": [["Sc", "2a", 0, 0, 0], ["Mn", "8f", 0.25, 0.25, 0.25], ["Al", "8i", 0.338, 0, 0], ["Al", "8j", 0.2814, 0.5, 0]], "relaxed_in": "r²SCAN", "starting_structure": "a measured one from the Crystallography Open Database", "slab": {"atoms": 78, "thickness_A": 13.1, "surface_cell": {"a": 8.79, "b": 10.13, "gamma": 90.0}}}, "ground_state": {"method": "r²SCAN", "program": "dft", "energy_above_hull_meV_per_atom": 17, "magnetic_order": "antiferromagnetic"}, "notes_on_the_results": {"notes": ["Another cut of this face gives 1.68 J/m², as the mean of its two sides.", "The remaining notes are on the crystal's structure and ground state.", "Against the structure on which the magnetic orders were first compared, the lowest one's relaxation strains the crystal by up to 2.7% and shifts atoms by up to 0.04 Å."]}, "run_times": {"this_property": ["The learned potential PET-OMat, first guess at the structure, which DFT may not use (26 atoms): 14 s on 4 vCPUs (Intel Xeon).", "The learned potential PET-OMat, screening and relaxations of candidate slabs, 4 runs: from 58 s (at most 96 atoms, 1 face) to 3.9 min (at most 191 atoms, 6 faces) on 16 vCPUs (AMD EPYC), summing to 7.6 min.", "r²SCAN relaxation in a fixed cell, 5 runs (spin-polarised, cell with vacuum, 5 steps): from 2.7 min (52 atoms, 24 k-points) to 9.2 min (78 atoms, 20 k-points) on 16 vCPUs, summing to 21 min.", "r²SCAN single point, 3 runs (spin-polarised): from 6 s (26 atoms, 630 k-points) to 10 s (78 atoms, 42 k-points, cell with vacuum) on one H100 GPU, summing to 25 s.", "r²SCAN single point (26 atoms, 616 k-points, spin-polarised): 6.1 min on 4 vCPUs (Intel Xeon 6975P-C).", "r²SCAN single point, 4 runs (spin-polarised): from 59 s (52 atoms, 55 k-points, cell with vacuum) to 5.3 min (78 atoms, 42 k-points, cell with vacuum) on 16 vCPUs (AMD EPYC), summing to 8.4 min.", "Together these used 10 vCPU-hours and 25 s of an H100.", "These runs were for 5 cuts of its faces together."]}}